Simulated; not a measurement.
{"formula": "Sc2NiPt", "space_group": "P4/mmm", "property": "optical response and colour of a metal", "method": {"name": "r²SCAN", "program": "dft", "known_error": "In our tests on 21 metals, its reflectance near 633 nm missed the measured one by 4 percentage points in the median, but by 19 to 28 in copper, TiN and AuAl₂, and in an earlier test by 38 in VN."}, "notes": ["The spectrum is that of independent particles, without local fields or spin–orbit coupling. The free electrons' damping isn't calculated, but taken as 0.1 eV. The transitions between bands are smeared by 0.1 eV, and their lifetimes, which would smooth peaks and dips, are left out.", "A reflectance is a flat surface's at normal incidence, and the colour is that of its mirror reflection in daylight. They and ε are means over polarisations. The film is free-standing and has that mean ε, and the sunlight is AM1.5G. The sphere is far smaller than the wavelength, and a value for a range is a mean over photon energy. The dip is the lowest clear local minimum from 390 to 750 nm, and its place is only rough.", "The lowest plasmon is taken as the first energy at which ε₁ rises through zero with an ε₂ under 2, or under 5 if that zero is sharp. The strongest peak of energy loss can lie far higher. Over 8 eV ε₁ often grazes zero, so the plasmon can be many eV wide, and another zero could have counted. Its energy hasn't been tested against measurement."], "caution": "The crystal's structure or ground state is in some doubt; see the notes after the results.", "values": {"unscreened_plasma_energy_of_free_electrons_eV": 6.48, "least_unscreened_plasma_energy_over_polarisations_eV": 6.3, "polarisation_of_plasmon_and_onset": "none, as they are those of the mean ε", "lowest_plasmon_eV": 12.93, "interband_onset_eV": null, "reflectance_percent": {"450 nm": 29, "550 nm": 39, "633 nm": 47, "650 nm": 49}, "permittivity_at_633_nm": {"ε1": -2.8, "ε2": 8.1}, "dip_in_reflectance": {"wavelength_nm": 440, "reflectance_percent": 28}, "interband_ε2": {"0.5 eV": 33, "0.75 eV": 19, "1 eV": 11, "1.25 eV": 6.9, "1.5 eV": 6.6, "2 eV": 7.5, "3 eV": 7.1, "5 eV": 12}, "plasmonic_quality_−ε1/ε2_at_633_nm": 0.34, "colour_CIELAB": {"L*": 69, "a*": 3, "b*": 13, "C*": 13}, "sunlight_absorbed_by_an_opaque_piece_percent": 39, "daylight_through_a_10_nm_film_percent": 48, "width_of_hyperbolic_range_eV": 0.0, "absorption_of_a_small_sphere_in_water_um2_per_um3": {"400 to 700 nm": 24, "700 to 1350 nm": 8.2}, "mean_interband_ε2_from_800_to_2500_nm": 13}, "structure": {"cell": {"a": 4.531, "c": 3.266}, "sites": [["Sc", "2e", 0, 0.5, 0.5], ["Ni", "1a", 0, 0, 0], ["Pt", "1c", 0.5, 0.5, 0]], "relaxed_in": "r²SCAN", "starting_structure": "a calculated one from the Open Quantum Materials Database"}, "ground_state": {"method": "r²SCAN", "program": "dft", "energy_above_hull_meV_per_atom": 12, "magnetic_order": "none"}, "notes_on_the_results": {"notes": ["The free electrons' plasma energy is 6.48 eV (6.3 across c and 6.8 along c). The mean ε₁ first rises through zero at 2.29 eV, but with an ε₂ of 7.6 that is too damped to count as a plasmon. The lowest zero that is sharp, or has little loss, is the plasmon at 12.93 eV.", "Up to 8 eV, the mean ε₂ of the transitions between bands has a local peak of 12 at 4.7 eV. It is already over 1 at 0.3 eV, the lowest energy that is looked at, so no onset is given. A clear window, in which it stays under 1 just above the plasmon, is looked for only where the plasmon lies under 5 eV.", "At 633 nm, depending on the polarisation, it reflects 45% across c and 51% along c, a contrast of 6 points.", "Between 0.5 and 5 eV, a small sphere of it in water absorbs with its most prominent peak at 2.48 eV, where its cross-section for each volume is 27 μm² per μm³ and ε is −0.56 + 6.5i for the polarisation that absorbs most. By 5 eV that cross-section has risen further, to 44. The sphere's plasmon needs ε₁ near −3.5 and a small ε₂.", "From 2.17 eV to 2.54 eV, ε₁ is negative for one polarisation and positive for another, and that is the widest of several such stretches. But to count as hyperbolic it has to be larger in size than ε₂ in both, and no such range is 0.05 eV wide. Within that stretch it comes nearest at 2.40 eV, where ε is 1.4 + 7.9i across c and −1.3 + 6.9i along c.", "The remaining notes are on the crystal's structure and ground state.", "Another structure of this formula, one from the Materials Project in space group Fm-3m, lies 11 meV per atom below the crystal."]}, "run_times": {"this_property": ["r²SCAN single point with independent-particle optics (4 atoms, 882 k-points, 441-point k-mesh for the optics, 72 bands, k·p interpolation between the k-points): 36 s on 4 vCPUs (AMD EPYC)."]}}